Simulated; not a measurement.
{"formula": "ScCo2Ga3", "space_group": "Cmcm", "property": "electric field gradients and quadrupole couplings", "method": {"name": "r²SCAN", "program": "dft", "known_error": "In our tests on 74 crystals, none a known magnet or with a U, 83 quadrupole couplings lay typically 10% from the measured ones, but small ones can be far off, and in four salts with nearly degenerate d orbitals Fe's Mössbauer splittings were mostly 1.6 to 3 times too large."}, "notes": ["The gradients are for atoms at rest. Vzz is the tensor's principal value of largest size. A coupling is the size of eQVzz/h, for the isotope's tabulated quadrupole moment Q (Stone, IAEA, INDC(NDS)-0833, 2021). A site's number counts its element's sites in the structure's order.", "The gradients are those of the magnetic state, whose order, uneven filling of the orbitals or slight distortion can give a site a gradient or an asymmetry that the structure's symmetry forbids. Where it makes a site's atoms differ, the largest is given. An NQR line leaves out the hyperfine field of that order, which would split it.", "The remaining notes are on the crystal's structure and ground state.", "r²SCAN puts the magnetic metals Cr, Fe and Co too low in energy beside many of their compounds, so one that has been made can seem unstable, most of all where that element is among its competing phases."], "caution": "Some of these results are doubtful; see the notes after them.", "values": {"sites": {"Sc": {"Vzz_1e21_V_per_m2": -3.31, "asymmetry": 0.89, "isotope": "45Sc", "quadrupole_coupling_size_MHz": 17.6, "highest_NQR_line_MHz": 3.45}, "Co": {"Vzz_1e21_V_per_m2": 2.31, "asymmetry": 0.47, "isotope": "59Co", "quadrupole_coupling_size_MHz": 23.5, "highest_NQR_line_MHz": 4.92}, "Ga1": {"Vzz_1e21_V_per_m2": 10.8, "asymmetry": 0.91, "Vzz_axis": "along b", "isotope": "69Ga", "quadrupole_coupling_size_MHz": 44.8, "highest_NQR_line_MHz": 25.3}, "Ga2": {"Vzz_1e21_V_per_m2": -8.27, "asymmetry": 0.65, "Vzz_axis": "along b", "isotope": "69Ga", "quadrupole_coupling_size_MHz": 34.2, "highest_NQR_line_MHz": 18.3}}}, "structure": {"cell": {"a": 8.69, "b": 7.69, "c": 5.248}, "sites": [["Sc", "4c", 0, 0.1212, 0.25], ["Co", "8e", 0.2707, 0, 0], ["Ga", "4c", 0, 0.4971, 0.25], ["Ga", "8g", 0.1712, 0.773, 0.25]], "relaxed_in": "r²SCAN", "starting_structure": "a calculated one from the Alexandria database"}, "ground_state": {"method": "r²SCAN", "program": "dft", "energy_above_hull_meV_per_atom": 75, "magnetic_order": "antiferromagnetic"}, "notes_on_the_results": {"notes": ["By Löwdin's projections, Ga1's p orbital along the axis of Vzz holds 0.70 electrons, and the two across it 0.84 each on average; Ga2's p orbital along the axis of Vzz holds 0.89 electrons, and the two across it 0.77 each on average. These counts move charge from anions to cations, so they compare only between sites with like neighbours, and to about 0.03 electron. In our tests an imbalance of under 0.2 electron followed the gradient poorly.", "At Sc and Co, a coarser mesh of k-points may change the gradient by up to a quarter, or by 0.04 × 10²¹ V/m² where it is small.", "Where the asymmetry is near 1, Vzz's sign and axis say little.", "The remaining notes are on the crystal's structure and ground state.", "DFT often gives a metal weak moments that the real one lacks, so this one's may not be real."]}, "run_times": {"this_property": ["r²SCAN single point with electric field gradients, 2 runs (12 atoms, spin-polarised): 1.7 min (490 k-points) and 3.5 min (1,152 k-points) on 16 vCPUs (AMD EPYC).", "r²SCAN single point (12 atoms, 490 k-points, spin-polarised): 1.9 min on 16 vCPUs (AMD EPYC).", "Together these used 1.9 vCPU-hours."]}}